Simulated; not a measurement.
{"formula": "Sc3Co4Ga2", "space_group": "C2/m", "property": "magnetocrystalline anisotropy and orbital moments", "method": {"name": "r²SCAN with spin–orbit coupling, in the projected form, by second variation, summed by tetrahedra, without the spins' canting", "program": "dft", "known_error": "On 20 ferromagnetic metals in our tests, given their measured structures and orders, it had the measured easy direction for 16 and the anisotropy constant within a factor of two for 10, but another order can reverse its sign. r²SCAN has no unique form for spins that can tilt. On 60 random magnets with small cells, in the DFT code but with smearing, older PAW data and coarser k-meshes, the spin–orbit part in its multicollinear form, which we trust less, differed from the projected form's by a median of 21%, and had the other sign for 6."}, "notes": ["The anisotropy field is 2K/M, the magnetic hardness is √(K/μ₀M²), and the bound on the energy product is for a coercivity as large as that field.", "The anisotropy is for 0 K, and includes the dipolar energy. We haven't tested the orbital moments against measurements.", "An element's sites are numbered as they come in the structure.", "The remaining notes are on the crystal's structure and ground state.", "r²SCAN puts the magnetic metals Cr, Fe and Co too low in energy beside many of their compounds, so one that has been made can seem unstable, most of all where that element is among its competing phases.", "r²SCAN can give a metal moments that are too large, or that the real one lacks, and can choose the wrong order."], "structure": {"cell": {"a": 9.18, "b": 4.107, "c": 7.814, "beta": 101.47}, "sites": [["Sc", "2a", 0, 0, 0], ["Sc", "4i", 0.3785, 0, 0.6163], ["Co", "4i", 0.0846, 0, 0.6274], ["Co", "4i", 0.2521, 0, 0.9216], ["Ga", "4i", 0.3042, 0, 0.2394]], "relaxed_in": "r²SCAN", "starting_structure": "a calculated one from the Alexandria database"}, "values": {"anisotropy_constant_MJ_per_m3": 0.26, "anisotropy_energy_meV_per_magnetic_atom": 0.058, "easy_axis": "b", "hard_axis": "[1 0 −0.37]", "direction_is_clear_of_the_k_point_error": true, "anisotropy_field_T": 1.6, "magnetic_hardness_parameter": 1.42, "bound_on_the_energy_product_kJ_per_m3": 32, "spin_magnetisation_T": 0.4, "orbital_moments_μB": {"spins along b": {"Sc1": -0.012, "Sc2": -0.004, "Co1": 0.069, "Co2": 0.069}, "spins along [0.41 0 1]": {"Sc1": -0.014, "Sc2": -0.012, "Co1": 0.049, "Co2": 0.07}}}, "ground_state": {"method": "r²SCAN", "program": "dft", "energy_above_hull_meV_per_atom": 142, "magnetic_order": "ferromagnetic"}, "notes_on_the_results": {"notes": ["Spin–orbit coupling is added to the collinear state by second variation. In r²SCAN the spin moments within atomic spheres are Sc1 −0.20, Sc2 −0.14, Co1 1.47, Co2 1.58 μB.", "The easiest direction is b. Spins along [0.41 0 1] cost 0.058 meV per magnetic atom more, and along [1 0 −0.37], the hardest, 0.087. The barrier between the first two is K = 0.256 MJ/m³, to within about 0.007 from the k-points and how they are summed.", "In meV per magnetic atom, the energy along [0.41 0 1] less that along b is made of +0.067 from spin–orbit coupling in second variation with smearing, −0.002 from removing the smearing and −0.007 from the dipolar fields between the atoms (without a sample's shape). Half the change in each element's spin–orbit energy is Sc −0.004, Co +0.078, Ga −0.008. That splits what two elements cause together equally between them, and would add up to the first part if second order were exact.", "Orbital moments are means over a site's atoms, projected on orthogonalised (Löwdin) atomic orbitals, in second variation, and positive where parallel to the atom's spin.", "The dipolar part is summed over the spin density of the run without spin–orbit coupling. It leaves out each atom's field on itself, taking an atom to be all the points that lie nearest to it.", "In its projected form, r²SCAN sees the spin density only along the direction that is being tested, so a tilt of the spins away from that direction has no exchange field. Symmetry lets the spins cant when they lie along some of these directions. The projected form leaves out the energy of that canting, which can exceed the whole anisotropy, and reverse its sign.", "The finest k-mesh has 2,304 points. The directions' energies are summed on it by tetrahedra, which have no smearing but converge more slowly with the k-mesh. The density, the spin and orbital moments and the elements' shares have a Gaussian smearing of 0.1 eV. The PAW data and the cutoff, of 561 eV, are the defaults of the DFT code."]}, "run_times": {"this_property": ["r²SCAN single point (9 atoms, 288 k-points, spin-polarised): 86 s on 4 vCPUs (Intel Xeon).", "NumPy and SciPy, dipolar sum over the spin density: 8 s on 4 vCPUs (Intel Xeon).", "r²SCAN single point with force-theorem magnetic anisotropy, continued from the converged state (9 atoms, 288 k-points, 2,304-point k-mesh for the non-self-consistent bands, spin-polarised): 10 min on 4 vCPUs (Intel Xeon).", "Together these used 48 vCPU-minutes."]}}